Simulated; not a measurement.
{"formula": "CuSeO4·H2O", "space_group": "P-1", "property": "electronic permittivity and Born charges", "method": {"name": "HSE06 perturbation theory, with the ions held, on the structure from r²SCAN, in its magnetic order", "program": "dft", "known_error": "In our tests of HSE06 on 15 magnetic insulators, beside four in which it gave no value or didn't finish, the electronic permittivity was typically 6% from the measured one, and no crystal's mean error was much over 10%, except in two compounds of Eu, whose values were 20 and 51% too high, but no tested crystal was molecular or hydrogen-bonded."}, "notes": ["The indices and the reflectance, at normal incidence, hold well below the gap and above the vibrations, and the polarisability is by Clausius and Mossotti's relation. A single permittivity is a mean over directions, and the single index and the reflectance follow from the mean electronic permittivity. The principal indices are listed lowest first, and the birefringence is their spread.", "Tensors have x along a and y in the plane of a and b, and a Born tensor is that of the atom at its site's listed position, with a row for each direction of the field. An element's sites are numbered in the structure's order.", "The structure's stability wasn't tested in HSE06.", "The remaining notes are on the crystal's structure and ground state.", "r²SCAN can choose the wrong magnetic order, or give one to a crystal that really has none."], "caution": "Some of these results are doubtful; see the notes after them.", "values": {"electronic_permittivity": 2.97, "refractive_index": 1.72, "principal_refractive_indices": [1.644, 1.729, 1.794], "birefringence": 0.15, "reflectance_below_the_gap": 0.071, "electronic_polarisability_Å3_per_formula_unit": 9.14, "electronic_permittivity_tensor": [[3.04, 0.1, -0.03], [0.1, 3.0, -0.22], [-0.03, -0.22, 2.87]], "born_charges_e": [{"site": "Cu1", "mean": 2.2, "tensor": [[2.78, -0.13, 0.42], [0.05, 1.89, -0.18], [-0.18, -0.61, 1.94]]}, {"site": "Cu2", "mean": 2.25, "tensor": [[1.91, -0.01, 0.11], [0.33, 2.45, -0.38], [-0.21, -0.21, 2.39]]}, {"site": "H1", "mean": 0.71, "tensor": [[1.01, 0.44, -0.16], [0.54, 0.78, -0.13], [0.08, 0.05, 0.35]]}, {"site": "H2", "mean": 0.6, "tensor": [[0.41, 0.16, -0.07], [0.1, 0.92, -0.14], [-0.07, -0.16, 0.46]]}, {"site": "Se", "mean": 3.56, "tensor": [[3.52, 0.33, -0.46], [-0.17, 3.59, -0.41], [0.34, -0.32, 3.56]]}, {"site": "O1", "mean": -1.18, "tensor": [[-1.16, -0.28, -0.06], [-0.36, -1.23, 0], [-0.22, -0.12, -1.15]]}, {"site": "O2", "mean": -1.5, "tensor": [[-1.97, 0.08, -0.5], [0.12, -1.29, 0.29], [-0.51, 0.32, -1.24]]}, {"site": "O3", "mean": -1.44, "tensor": [[-1.25, -0.24, 0.12], [-0.14, -1.79, -0.41], [0.03, -0.44, -1.27]]}, {"site": "O4", "mean": -1.47, "tensor": [[-1.85, -0.33, 0.76], [-0.29, -1.08, 0.3], [0.55, 0.31, -1.49]]}, {"site": "O5", "mean": -1.5, "tensor": [[-1.04, -0.08, 0.11], [0.01, -2.07, 0.79], [0.01, 0.76, -1.38]]}]}, "measured": ["Measured: refractive index 1.752 (at 589 nm, greatest principal value).", "Measured: refractive index 1.708 (at 589 nm, least principal value)."], "structure": {"cell": {"a": 5.1, "b": 5.562, "c": 7.463, "alpha": 103.17, "beta": 106.22, "gamma": 98.03}, "sites": [["Cu", "1a", 0, 0, 0], ["Cu", "1h", 0.5, 0.5, 0.5], ["H", "2i", -0.0277, 0.3287, 0.3346], ["H", "2i", 0.0906, 0.522, 0.2331], ["Se", "2i", 0.4312, 0.1269, 0.7695], ["O", "2i", 0.1302, 0.3836, 0.2899], ["O", "2i", 0.2197, 0.8082, 0.1532], ["O", "2i", 0.3043, 0.8395, 0.6255], ["O", "2i", 0.3251, 0.1794, 0.9623], ["O", "2i", 0.3316, 0.3372, 0.6557]], "relaxed_in": "r²SCAN", "starting_structure": "a measured one from the Crystallography Open Database"}, "ground_state": {"method": "r²SCAN", "program": "dft", "energy_above_hull_meV_per_atom": 0, "magnetic_order": "antiferromagnetic"}, "notes_on_the_results": {"notes": ["Where the gap without exact exchange is narrow or closed, as it is here, HSE06's electronic permittivity can be far off.", "The remaining notes are on the crystal's structure and ground state.", "Without a U, the gap in r²SCAN of a compound with moments on an open d shell can be several times too narrow."]}, "run_times": {"this_property": ["HSE06 single point (36 atoms, 18 k-points, spin-polarised): 46 s on 16 vCPUs (AMD EPYC).", "HSE06 DFPT permittivity and Born charges with their ground state (36 atoms, 18 k-points, further k-points of its own for the field's response, spin-polarised): 7.7 min on 32 vCPUs (AMD EPYC).", "Together these used 4.3 vCPU-hours."]}}